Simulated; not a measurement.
{"formula": "NaYGeCl6", "space_group": "P-31c", "property": "electric field gradients and quadrupole couplings", "method": {"name": "r²SCAN+rVV10", "program": "dft", "known_error": "In our tests on 74 crystals, 83 quadrupole couplings of various elements lay typically 10% from the measured ones, and within 25% four times in five, though small ones can be far off."}, "notes": ["The gradients are for atoms at rest. Vzz is the tensor's principal value of largest size. A coupling is the size of eQVzz/h, for the isotope's tabulated quadrupole moment Q (Stone, IAEA, INDC(NDS)-0833, 2021).", "The remaining notes are on the crystal's structure and ground state.", "The gap of a halide in r²SCAN+rVV10 is typically 25 to 35% too narrow, by our tests."], "values": {"sites": {"Na": {"Vzz_1e21_V_per_m2": 0.063, "asymmetry": 0.0, "isotope": "23Na", "quadrupole_coupling_size_MHz": 0.159, "highest_NQR_line_MHz": 0.079}, "Y": {"Vzz_1e21_V_per_m2": 1.52, "asymmetry": 0.0}, "Ge": {"Vzz_1e21_V_per_m2": 0.5, "asymmetry": 0.0, "isotope": "73Ge", "quadrupole_coupling_size_MHz": 2.38, "highest_NQR_line_MHz": 0.397}, "Cl": {"Vzz_1e21_V_per_m2": -6.59, "asymmetry": 0.71, "Vzz_axis": "at 83° to its shortest bond (to Y)", "isotope": "35Cl", "quadrupole_coupling_size_MHz": 13.0, "highest_NQR_line_MHz": 7.03}}}, "structure": {"cell": {"a": 6.764, "c": 11.989}, "sites": [["Na", "2b", 0, 0, 0], ["Y", "2c", "1/3", "2/3", 0.25], ["Ge", "2d", "2/3", "1/3", 0.25], ["Cl", "12i", 0.0025, 0.3502, 0.1274]], "relaxed_in": "r²SCAN+rVV10", "starting_structure": "a calculated one from the Alexandria database"}, "ground_state": {"method": "r²SCAN+rVV10", "program": "dft", "energy_above_hull_meV_per_atom": 25, "magnetic_order": "none"}, "notes_on_the_results": {"notes": ["By Löwdin's projections, Cl's p orbital along the axis of Vzz holds 1.91 electrons, and the two across it 1.79 each on average. These counts move charge from anions to cations, so they compare only between sites with like neighbours, and to about 0.03 electron. In our tests an imbalance of under 0.2 electron followed the gradient poorly."]}, "run_times": {"this_property": ["r²SCAN+rVV10 single point with electric field gradients (18 atoms, 96 k-points): 10 s on 16 vCPUs (Intel Xeon).", "r²SCAN+rVV10 single point (18 atoms, 96 k-points): 15 s on 16 vCPUs (Intel Xeon).", "Together these used 6.7 vCPU-minutes."]}}